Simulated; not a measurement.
{"material": "amorphous Si₇₈Zr₂₂ oxynitride with 76% N", "nominal_atomic_percent": {"N": 44.97, "O": 14.2, "Si": 31.85, "Zr": 8.98}, "how_its_cells_were_made": "The learned potential PET-MAD-S 1.6 cooled 6 melts of about 98 atoms (starting temperature 3900 to 4100 K) at 86 to 90 K/ps, with its pressure corrected to DFT's, to 45% of their starting temperature, and then to 300 K in a few ps. VASP, in r²SCAN+rVV10 without spin, then relaxed each glass's atoms and volume at 0 K. Springs kept the hot anions from pairing. So fast a quench leaves more disorder than a real glass has, and the composition may really crystallise or unmix.", "cell": "Number 5 of 6. One cell's values scatter about the glass's.", "atoms_in_the_cell": {"N": 44, "O": 14, "Si": 31, "Zr": 9}, "structure": {"method": "A learned potential's quench, last relaxed in r²SCAN+rVV10 by our DFT code.", "cubic_cell_side_angstrom": 10.47, "positions_angstrom": {"N": [[3.78, 4.2, 8.98], [8.45, 10.33, 0.28], [9.35, 7.75, 1.45], [6.65, 1.03, 3.39], [3.39, 1.98, 7.23], [6.59, 3.98, 2.13], [6.13, 6.4, 1.61], [9.92, 5.88, 9.49], [4.7, 8.91, 2.29], [9.17, 4.02, 0.84], [4.14, 3.08, 1.22], [8.47, 3.69, 7.53], [1.3, 4.12, 0.2], [8.26, 5.99, 3.45], [3.16, 5.63, 1.17], [0.55, 5.74, 2.38], [0.79, 2.74, 2.98], [8.67, 1.21, 5.49], [2.99, 6.94, 3.59], [2.53, 9.64, 3.76], [9.79, 0.44, 8.02], [2.72, 9.72, 6.73], [5.56, 0.54, 0.91], [1.79, 1.89, 5.23], [1.66, 4.84, 4.75], [4.53, 0.56, 5.36], [6.99, 4.81, 9.82], [1.12, 5.04, 7.63], [3.65, 5.9, 6.43], [5.54, 5.65, 4.37], [6.44, 8.09, 10.24], [5.88, 4.59, 7.09], [7.36, 6.72, 8.09], [0.17, 7.41, 4.13], [9.46, 10.22, 3.04], [9.92, 7.26, 6.97], [6.57, 0.5, 8.64], [7.1, 9.07, 2.26], [7.11, 3.4, 4.91], [1.54, 2.04, 9.03], [0.15, 9.78, 5.73], [8.66, 2.35, 2.94], [0.73, 10.01, 10.1], [1.6, 7.49, 9.06]], "O": [[10.44, 1.81, 0.71], [4.36, 3.33, 5.05], [7.3, 2.27, 0.03], [2.19, 8.3, 1.21], [4.13, 1.56, 9.49], [3.36, 9.32, 9.37], [5.25, 8.63, 7.73], [1.73, 7.28, 6.14], [9.94, 3.48, 5.36], [8.08, 9.14, 6.64], [4.4, 8.22, 5.32], [2.59, 0.97, 0.98], [4.72, 6.48, 8.81], [9.02, 8.48, 9.07]], "Si": [[8.51, 7.89, 7.59], [6.97, 0.7, 10.26], [3.12, 8.44, 2.64], [7.54, 3.73, 0.61], [3.14, 2.68, 8.72], [3.57, 9.68, 5.19], [1.95, 5.53, 6.3], [0.27, 8.04, 5.69], [1.98, 8.85, 10.09], [8.49, 3.0, 5.94], [0.39, 6.47, 8.21], [0.86, 3.29, 4.6], [9.88, 2.86, 1.91], [1.42, 6.26, 3.73], [6.73, 5.61, 2.99], [4.45, 5.14, 7.8], [9.14, 10.41, 6.52], [8.37, 0.87, 3.77], [4.19, 1.5, 0.66], [4.22, 6.65, 4.8], [8.69, 9.35, 1.73], [7.29, 4.77, 8.08], [5.98, 7.59, 8.75], [1.26, 1.13, 0.0], [9.56, 10.02, 9.46], [5.92, 10.28, 2.43], [9.59, 6.73, 2.87], [5.98, 8.06, 1.43], [3.62, 1.97, 5.57], [7.04, 2.77, 3.26], [5.73, 4.24, 5.41]], "Zr": [[10.33, 3.79, 9.35], [1.41, 0.79, 7.18], [1.21, 6.16, 0.49], [3.21, 7.98, 7.63], [2.38, 3.86, 1.86], [4.84, 4.9, 0.45], [8.15, 6.67, 10.44], [4.88, 0.28, 7.84], [0.84, 0.29, 3.9]]}}, "density": {"method": "The volume that VASP's r²SCAN+rVV10 gave after the learned potential's quench.", "known_error": "It was 4% from the measured density (root mean square) in 45 oxide glasses and dense films.", "g_per_cm3": 3.66}, "thermal_conductivity": {"method": "Calculated by the harmonic theory of Allen and Feldman, in r²SCAN+rVV10 without spin, by our plane-wave PAW DFT code. That relaxed the cell's atoms again at its volume, to 0.003 eV/Å, and found its force constants by perturbation theory, at 500 eV and Γ. They were interpolated to 4×4×4 wavevectors, with the long-ranged forces of the Born charges. A mode's diffusivity sums its couplings to the others by the heat flux, and we gave that sum's delta function a Gaussian's standard deviation of 1.7 meV, which is four spacings of the lower half of the modes. The modes have Bose–Einstein statistics, and the structure is frozen at every temperature. Anharmonicity, the long free paths of sound waves, any electrons' heat and a film's interfaces are left out.", "known_error": "It usually reads low, and it failed its check on films. For about 55 bulk oxide glasses at room temperature, it gave a median 0.8 of the measured value, and 0.65 to 1.1 for eight in ten. About a quarter of those were measured as diffusivities, which we multiplied by our own heat capacities. For 19 oxide and nitride films the median was 0.8 too, but that range was 0.5 to 1.6, and it predicted the changes between one laboratory's films no better than assuming none. In–Zn and In–Ga–Zn oxides read 0.45 to 0.75, and no oxide of Hf or Zr could be checked. Other temperatures are nearly unchecked, and the cold values can be much lower still, as Si₃N₄'s was at 100 K.", "at_300_k_w_per_m_k": 1.02, "along_x_y_and_z_at_300_k_w_per_m_k": [1.04, 0.981, 1.04], "by_temperature_w_per_m_k": {"100 K": 0.383, "150 K": 0.608, "200 K": 0.784, "250 K": 0.918, "300 K": 1.02, "400 K": 1.16, "500 K": 1.24, "600 K": 1.29}}, "dielectric_response": {"method": "Perturbation theory in r²SCAN+rVV10 by our DFT code, on a shifted 2×2×2 mesh, with the ions' part from the harmonic modes at Γ. One soft mode can dominate that part in a cell.", "known_error": "These weren't themselves checked against measurements. In 356 oxide cells both constants were a median 2% above those of a method in VASP, whose static constant erred by about 25% against measured oxides. That one was 1.6 to 1.8 times too high for five of nine films with much La or Zr, and only 0.4 to 0.6 of the four highest measured constants, those of Nb₂O₅, SrTa₂O₆, LaLuO₃ and a bismuth borate.", "electronic_dielectric_constant": 4.57, "static_dielectric_constant": 12.0, "mean_born_charges_e": {"N": -2.59, "O": -2.14, "Si": 3.35, "Zr": 4.43}}, "run_times": ["r²SCAN+rVV10 relaxation, perturbation theory with a field and Allen–Feldman sums in our DFT code (98 atoms): 398 s on 16 vCPUs (AMD EPYC)."]}